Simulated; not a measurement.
{"formula": "Tl2SeBr2Cl4", "space_group": "I4/mmm", "property": "spin–orbit splittings at the band edges", "method": {"name": "r²SCAN with spin–orbit coupling", "program": "dft", "known_error": "In our tests on 11 semiconductors with no atom heavier than tellurium, r²SCAN's split-off energies were typically 5% under the measured ones (in Carrier and Wei, arXiv:cond-mat/0403409), while its gaps are usually too narrow, and its spin splittings have had only one test against measurement (Sakano et al., arXiv:1205.3005)."}, "notes": ["The bands, and so the gap, were made self-consistent with spin–orbit coupling, with no atom moved.", "The crystal has an inversion, which with time reversal keeps every level twofold, so no band's spins are split.", "Coordinates of k are in the reciprocal axes of the conventional cell.", "The remaining notes are on the crystal's structure and ground state.", "Without spin–orbit coupling, the gap in r²SCAN+rVV10 of a halide of Tl or Pb is typically about 10% too narrow."], "structure": {"cell": {"a": 6.994, "c": 10.09}, "sites": [["Tl", "4d", 0, 0.5, 0.25], ["Se", "2a", 0, 0, 0], ["Br", "4e", 0, 0, 0.2547], ["Cl", "8h", 0.2435, 0.2435, 0]], "relaxed_in": "r²SCAN+rVV10", "starting_structure": "a calculated one from the Alexandria database"}, "values": {"r²SCAN_gap_without_the_coupling_eV": 2.11, "r²SCAN_gap_with_the_coupling_eV": 2.09, "valence_top_at": "near k = (0, 0, 0.83)", "conduction_bottom_at": "zone-boundary point k = (0.5, 0, 0.5)", "valence_spin_splitting_meV": 0, "valence_spin_splitting_coefficient_α_eV_Å": 0, "conduction_spin_splitting_meV": 0, "conduction_spin_splitting_coefficient_α_eV_Å": 0}, "ground_state": {"method": "r²SCAN+rVV10", "program": "dft", "energy_above_hull_meV_per_atom": 3, "magnetic_order": "none"}, "notes_on_the_results": {"notes": ["Without the coupling, neither edge is a threefold level that lies clear of the other bands, so no split-off energy is given."]}, "run_times": {"this_property": ["r²SCAN single point, 2 runs (9 atoms): 9 s (75 k-points) and 14 s (200 k-points) on 4 vCPUs (Intel Xeon).", "r²SCAN single point with band energies, 3 runs (9 atoms, 75 k-points): from 10 s (bands at 5 k-points) to 16 s (bands at 42 k-points) on 4 vCPUs (Intel Xeon), summing to 38 s.", "r²SCAN+SOC single point with band energies (9 atoms, 75 k-points, with a search for the band edges over many further k-points): 14 s on 16 vCPUs (Intel Xeon).", "Together these used 7.8 vCPU-minutes."]}}